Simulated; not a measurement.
{"formula": "Zn2Si2As3P", "space_group": "C2", "property": "Raman spectrum", "method": {"name": "harmonic modes at Γ, from force constants, Born charges and Raman tensors by perturbation theory in r²SCAN, with Placzek's formula for a powder's areas at 532 nm and 300 K, off resonance", "program": "The DFT code, with our own scripts for the modes, their symmetries and their areas", "known_error": "In our tests on 40 insulators, half of 110 measured Raman lines were met within 1.4%, and nine in ten within 7%; the line of largest area was the one that is measured strongest in 8 of 10 crystals (whose spectra we took from memory), and no efficiency was set against a measured one."}, "notes": ["Strongest means of largest area. Widths aren't calculated, and a narrow line may stand taller.", "Only a few kinds of bond are examined in naming a mode's motion, so it may also stretch others.", "The remaining notes are on the crystal's structure and ground state.", "The gap in r²SCAN is typically 20 to 30% too narrow, by our tests."], "caution": "Some of these results are doubtful; see the notes after them.", "values": {"lines_allowed_by_symmetry": 21, "strongest_line_cm-1": 287, "strongest_line_percent_of_area": 19, "strongest_line_efficiency_1e-9_per_cm_per_sr": 730, "total_efficiency_1e-9_per_cm_per_sr": 3700, "lines": [{"frequency_cm-1": 87, "symmetry": "A", "area_percent_of_strongest": 27, "kinetic_energy_and_motion": "Zn 54%, As 38%"}, {"frequency_cm-1": 88, "symmetry": "B", "area_percent_of_strongest": 11, "kinetic_energy_and_motion": "Zn 55%, As 36%"}, {"frequency_cm-1": 118, "symmetry": "A", "area_percent_of_strongest": 60, "kinetic_energy_and_motion": "Zn 67%, As 24%"}, {"frequency_cm-1": 122, "symmetry": "B", "area_percent_of_strongest": 9, "kinetic_energy_and_motion": "Zn 42%, As 39%, Si 16%"}, {"frequency_cm-1": 139, "symmetry": "A", "area_percent_of_strongest": 89, "kinetic_energy_and_motion": "As 62%, Zn 22%, Si 15%"}, {"frequency_cm-1": 154, "symmetry": "B", "area_percent_of_strongest": 58, "kinetic_energy_and_motion": "As 42%, Zn 23%, Si 22%"}, {"frequency_cm-1": 207, "symmetry": "A", "area_percent_of_strongest": 9, "kinetic_energy_and_motion": "As 58%, Zn 39%"}, {"frequency_cm-1": 209, "symmetry": "B", "area_percent_of_strongest": 6, "kinetic_energy_and_motion": "Zn 56%, As 37%"}, {"frequency_cm-1": 214, "symmetry": "B", "area_percent_of_strongest": 1, "kinetic_energy_and_motion": "As 82%"}, {"frequency_cm-1": 224, "symmetry": "A", "area_percent_of_strongest": 62, "kinetic_energy_and_motion": "As 64%, Zn 26%"}, {"frequency_cm-1": 235, "symmetry": "B", "area_percent_of_strongest": 3, "kinetic_energy_and_motion": "As 65%, Zn 33%"}, {"frequency_cm-1": 235, "symmetry": "A", "area_percent_of_strongest": 3, "kinetic_energy_and_motion": "As 56%, Zn 44%"}, {"frequency_cm-1": 265, "symmetry": "B", "area_percent_of_strongest": 5, "kinetic_energy_and_motion": "As 53%, P 27%, Si 16%"}, {"frequency_cm-1": 287, "symmetry": "A", "area_percent_of_strongest": 100, "kinetic_energy_and_motion": "P 44%, Si 23%, Zn 17%"}, {"frequency_cm-1": 322, "symmetry": "B", "area_percent_of_strongest": 7, "kinetic_energy_and_motion": "P 80%"}, {"frequency_cm-1": 380, "symmetry": "B", "area_percent_of_strongest": 24, "kinetic_energy_and_motion": "Si 78%, As 21%; stretches Si–As"}, {"frequency_cm-1": 386, "symmetry": "A", "area_percent_of_strongest": 6, "kinetic_energy_and_motion": "Si 81%, As 17%; stretches Si–As"}, {"frequency_cm-1": 396, "symmetry": "B", "area_percent_of_strongest": 11, "kinetic_energy_and_motion": "Si 80%, As 16%; stretches Si–As"}, {"frequency_cm-1": 402, "symmetry": "A", "area_percent_of_strongest": 8, "kinetic_energy_and_motion": "Si 87%; stretches Si–As"}, {"frequency_cm-1": 439, "symmetry": "A", "area_percent_of_strongest": 10, "kinetic_energy_and_motion": "Si 64%, P 33%; stretches Si–P"}, {"frequency_cm-1": 456, "symmetry": "B", "area_percent_of_strongest": 4, "kinetic_energy_and_motion": "Si 51%, P 47%; stretches Si–P"}], "optical_modes_by_where_symmetry_allows_them": {"Raman and infrared": "10A + 11B"}, "mean_electronic_permittivity": 10.58}, "structure": {"cell": {"a": 12.112, "b": 5.557, "c": 5.537, "beta": 116.85}, "sites": [["Zn", "4c", 0.1212, 0, 0.8621], ["Si", "4c", 0.1232, 0.514, 0.3786], ["As", "2a", 0, 0.2726, 0], ["As", "4c", 0.2499, 0.7599, 0.2611], ["P", "2b", 0, 0.74, 0.5]], "relaxed_in": "r²SCAN", "starting_structure": "a calculated one from the Materials Project"}, "ground_state": {"method": "r²SCAN", "program": "dft", "energy_above_hull_meV_per_atom": 4, "magnetic_order": "none"}, "notes_on_the_results": {"notes": ["The line at 139 cm⁻¹ is 89% as strong as the strongest, so a small error could make them change places.", "In the vibration at 287 cm⁻¹, with the largest move of an atom taken as 0.1 Å, the first-order changes of length include +0.01 to +0.04 Å for Si–As (2.36 to 2.37 Å long), −0.09 Å for Zn–P (2.37 Å long) and −0.02 to +0.02 Å for Zn–As (2.44 to 2.46 Å long).", "For the three strongest lines, the sites with at least 15% of the kinetic energy are: P (44%), Si (23%) and Zn (17%) in the A line at 287 cm⁻¹; As2 (61%), Zn (22%) and Si (15%) in the A line at 139 cm⁻¹; As2 (63%) and Zn (26%) in the A line at 224 cm⁻¹. An element's sites are numbered in the structure's order.", "With a least direct gap of only 1.43 eV in r²SCAN, the Raman strengths are rough, and in our test a gap of 1.2 eV gave ZnO the wrong strongest line. They grow fast as a gap narrows, so any error in the gap shows in them, and a laser of 2.33 eV that is near the real gap, or above it, gives other strengths, by resonance.", "Polar modes are given at their transverse frequencies, with only the Raman area that is scattered within about 15 cm⁻¹ of those. Their longitudinal and oblique waves scatter at other frequencies, up to 470 cm⁻¹, and are left out of the lines, the total and the shares.", "A separate calculation of its harmonic spectrum, by frozen waves, found no imaginary mode at its own wavevectors."]}, "run_times": {"this_property": ["r²SCAN DFPT Γ-point phonons, permittivity and Born charges with their ground state (8 atoms, 128 k-points, 9×9×9 k-mesh for the density and further k-points of its own for the field's response): 88 s on 16 vCPUs (AMD EPYC).", "r²SCAN DFPT Raman tensors and χ⁽²⁾ with their ground state (8 atoms, 4×4×4 k-mesh, 9×9×9 k-mesh for the density and further k-points of its own for the field's response): 9.3 min on 16 vCPUs (AMD EPYC).", "Together these used 2.9 vCPU-hours."]}}